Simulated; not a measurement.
{"formula": "Sr2Pt3AgZn4", "space_group": "P-4m2", "property": "electric field gradients and quadrupole couplings", "method": {"name": "r²SCAN", "program": "dft", "known_error": "These runs use's own PAW data, which differ from the ground state's."}, "notes": ["The gradients are for atoms at rest. Vzz is the tensor's principal value of largest size. A coupling is the size of eQVzz/h, for the isotope's tabulated quadrupole moment Q (Stone, IAEA, INDC(NDS)-0833, 2021). A site's number counts its element's sites in the structure's order.", "Spin–orbit coupling is left out, which can move the gradients at and beside Pt. In our tests it moved some heavy elements' by next to nothing, and Bi's in Bi₂Se₃ by over half.", "At Sr, Ag, Zn1, Zn2 and Zn3, a coarser mesh of k-points may change the gradient by up to a quarter, or by 0.04 × 10²¹ V/m² where it is small."], "caution": "Some of these results are doubtful; see the notes after them.", "structure": {"cell": {"a": 4.351, "c": 10.504}, "sites": [["Sr", "2g", 0, 0.5, 0.2536], ["Pt", "1a", 0, 0, 0], ["Pt", "2g", 0, 0.5, 0.6293], ["Ag", "1b", 0.5, 0.5, 0], ["Zn", "1c", 0.5, 0.5, 0.5], ["Zn", "1d", 0, 0, 0.5], ["Zn", "2g", 0, 0.5, 0.8679]], "relaxed_in": "r²SCAN", "starting_structure": "a calculated one from the Alexandria database"}, "values": {"sites": {"Sr": {"Vzz_1e21_V_per_m2": -1.78, "asymmetry": 0.89, "isotope": "87Sr", "quadrupole_coupling_size_MHz": 13.1, "highest_NQR_line_MHz": 2.04}, "Pt1": {"Vzz_1e21_V_per_m2": 7.59, "asymmetry": 0.0, "Vzz_axis": "along c"}, "Pt2": {"Vzz_1e21_V_per_m2": -13.0, "asymmetry": 0.02, "Vzz_axis": "along c (towards a neighbouring Zn)"}, "Ag": {"Vzz_1e21_V_per_m2": 11.2, "asymmetry": 0.0}, "Zn1": {"Vzz_1e21_V_per_m2": 1.88, "asymmetry": 0.0, "isotope": "67Zn", "quadrupole_coupling_size_MHz": 5.54, "highest_NQR_line_MHz": 1.66}, "Zn2": {"Vzz_1e21_V_per_m2": 1.89, "asymmetry": 0.0, "isotope": "67Zn", "quadrupole_coupling_size_MHz": 5.59, "highest_NQR_line_MHz": 1.68}, "Zn3": {"Vzz_1e21_V_per_m2": 5.86, "asymmetry": 0.83, "isotope": "67Zn", "quadrupole_coupling_size_MHz": 17.3, "highest_NQR_line_MHz": 4.7}}}, "ground_state": {"method": "r²SCAN", "program": "dft", "energy_above_hull_meV_per_atom": 8, "magnetic_order": "none"}, "notes_on_the_results": {"notes": ["By Löwdin's projections in the DFT code, Pt1's d orbitals hold 9.32 electrons, and dxy + dx²−y² − (dxz + dyz)/2 − dz² is −0.06, with z along the axis of Vzz; Pt2's d orbitals hold 9.35 electrons, and dxy + dx²−y² − (dxz + dyz)/2 − dz² is +0.01, with z along the axis of Vzz. These counts move charge from anions to cations, so they compare only between sites with like neighbours, and to about 0.03 electron. A positive imbalance makes Vzz more positive, but uneven p orbitals, which aren't counted, often outweigh it.", "The gradient at Pt1 and Pt2 is what is left of large parts that cancel.", "We haven't compared a gradient at Pt1 and Pt2 with measurement, so the known error doesn't cover it.", "Where the asymmetry is near 1, Vzz's sign and axis say little."]}, "run_times": {"this_property": ["r²SCAN single point with electric field gradients (10 atoms, 1,960 k-points): 88 s on 4 vCPUs (Intel Xeon).", "r²SCAN single point with electric field gradients on a coarser k-mesh as a check (10 atoms, 968 k-points): 42 s on 4 vCPUs (Intel Xeon).", "r²SCAN single point (10 atoms, 432 k-points): 48 s on 4 vCPUs (AMD EPYC).", "Together these used 12 vCPU-minutes."]}}